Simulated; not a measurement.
{"formula": "Sr2Zn4SnGe3", "space_group": "P-4m2", "property": "relaxed structure and formation energy", "method": {"name": "r²SCAN", "program": "dft", "known_error": "On alloys and other crystals with few anions or none in our tests, it missed measured formation enthalpies by 0.05 eV per atom and volumes by 1.5% on average. Its competing phases and elements may have used one too. Put on one zero, their energies agreed within 0.13 meV per atom in nine of ten, but about one magnetic run in fifty ended in another state."}, "notes": ["A learned potential took the relaxation's first steps, and DFT finished it. No distortion of lower symmetry was looked for, except any that an order of spins or orbitals brings, so the crystal may be unstable against one.", "The values with spin–orbit coupling rest on a further run, with no atom moved. All the others leave it out.", "The hull is built from a list of measured and predicted phases of these elements, in the same method. Most of those were relaxed by a learned potential and then loosely by DFT, which in a few left the potential's cell as it was.", "The states at the Fermi level are averaged over about 0.1 eV.", "A label such as Zn1 counts that element's sites, in the structure's order.", "Our list of phases has no other structure of this formula, so none was compared.", "r²SCAN puts grey tin, the reference for Sn, about 0.1 eV per atom too far below white tin, the metal (against the real difference in Mehl et al., arXiv:2010.07168). So a metal's formation energy can be about 0.1 eV too high for each Sn atom, as our fit to measured intermetallics also finds, with a wide scatter. That changes its energy above the hull only where elemental Sn is a competing phase."], "values": {"formation_energy_eV_per_atom": -0.413, "energy_above_hull_meV_per_atom": 4, "cohesive_energy_eV_per_atom": 2.85, "band_gap_eV": 0.0, "states_at_fermi_level_per_eV_per_atom": 0.16, "unenhanced_sommerfeld_coefficient_mJ_per_K2_per_mol_of_atoms": 0.38, "density_g_per_cm3": 6.07, "volume_Å3_per_atom": 21.17, "magnetic_order": "none", "formation_energy_with_spin_orbit_eV_per_atom": -0.413, "band_gap_with_spin_orbit_eV": 0.0, "states_at_fermi_level_with_spin_orbit_per_eV_per_atom": 0.16, "dimensions_of_bonding": 3, "is_polar": false, "nearest_neighbours_Å": {"Zn–Ge": 2.46, "Zn–Sn": 2.7, "Sr–Ge": 3.35}, "neighbours": {"Sr": "6 Ge (4 at 3.35 and 2 at 3.59 Å), 8 Zn (4 at 3.38 and 4 at 3.39 Å) and 2 Sn at 3.59 Å [1 more Ge at 3.96 Å]", "Zn1 and Zn2": "4 Ge at 2.61 Å, 4 Zn at 3.13 Å and 4 Sr at 3.39 Å", "Zn3": "3 Ge (1 at 2.46 and 2 at 2.70 Å), 2 Sn at 2.70 Å and 4 Sr at 3.38 Å", "Sn": "4 Zn at 2.70 Å, 4 Ge at 3.13 Å and 4 Sr at 3.59 Å [distorted cuboctahedron]", "Ge1": "4 Zn at 2.70 Å, 4 Sn at 3.13 Å and 4 Sr at 3.59 Å [distorted cuboctahedron]", "Ge2": "5 Zn (1 at 2.46 and 4 at 2.61 Å) and 4 Sr at 3.35 Å [1 more Sr at 3.96 Å]"}, "lowest_mixture_of_other_formulas": [{"formula": "SrZn2Ge2", "space_group": "P4/nmm", "share_of_atoms": 0.75, "formation_energy_eV_per_atom": -0.422, "structure_is_by_analogy": true}, {"formula": "SrZn2Sn2", "space_group": "P2_1/m", "share_of_atoms": 0.25, "formation_energy_eV_per_atom": -0.401, "structure_is_from": "the Materials Project"}], "energy_above_that_mixture_meV_per_atom": 4}, "structure": {"cell": {"a": 4.43, "c": 10.789}, "sites": [["Sr", "2g", 0, 0.5, 0.2384], ["Zn", "1a", 0, 0, 0], ["Zn", "1b", 0.5, 0.5, 0], ["Zn", "2g", 0, 0.5, 0.6435], ["Sn", "1c", 0.5, 0.5, 0.5], ["Ge", "1d", 0, 0, 0.5], ["Ge", "2g", 0, 0.5, 0.8715]], "relaxed_in": "r²SCAN", "before_relaxation": {"source": "a calculated one from the Alexandria database", "space_group": "P-4m2", "cell": {"a": 4.477, "c": 10.916}, "sites": [["Sr", "2g", 0, 0.5, 0.2386], ["Zn", "1a", 0, 0, 0], ["Zn", "1b", 0.5, 0.5, 0], ["Zn", "2g", 0, 0.5, 0.6441], ["Sn", "1c", 0.5, 0.5, 0.5], ["Ge", "1d", 0, 0, 0.5], ["Ge", "2g", 0, 0.5, 0.8726]]}}, "notes_on_the_results": {"notes": ["The formation energy is relative to fcc Sr (ferromagnetic in r²SCAN, unlike the real metal; the moments lower that metal by about 8 meV per Sr atom), hcp Zn, grey Sn and diamond Ge.", "No lower state came from starting with parallel spins.", "Its electrons could fill whole bands, but these overlap the next by at least 0.70 eV."]}, "run_times": {"relaxation_and_ground_state": ["The learned potential PET-MAD, first guess at the structure, which DFT may not use (10 atoms): 10 s on 4 vCPUs (AMD EPYC).", "r²SCAN single point, 5 runs (10 atoms): from 12 s (144 k-points, light settings) to 23 s (432 k-points) on 4 vCPUs (AMD EPYC), summing to 88 s.", "r²SCAN relaxation (10 atoms, 196 k-points, 5 steps): 12 s on 16 vCPUs (AMD EPYC).", "r²SCAN single point with band energies (10 atoms, 200 k-points, bands at 121 k-points): 15 s on 16 vCPUs (AMD EPYC).", "r²SCAN single point with density of states (10 atoms, 147 k-points, 1,176-point k-mesh for the density of states): 16 s on 16 vCPUs (AMD EPYC).", "r²SCAN+SOC single point with density of states (10 atoms, 147 k-points, 1,176-point k-mesh for the density of states): 56 s on 16 vCPUs (AMD EPYC).", "Together these used 33 vCPU-minutes."]}}